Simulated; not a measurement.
{"formula": "K4BiPu3S8", "space_group": "R-3m", "property": "effective masses", "method": {"name": "r²SCAN+rVV10 without spin–orbit coupling or phonons, as the bare bands' conductivity masses, averaged over each edge's carriers at 300 K", "program": "The DFT code and BoltzTraP2 26.3.1"}, "notes": ["A carrier's mass is the harmonic mean over directions.", "The distance to the next band is the least at one k-point, among the states within 0.1 eV of the edge.", "A density-of-states mass is that of one band with both spins which would hold as many carriers.", "The moments are held in their order, which a real crystal may have lost at 300 K. Another order, even of nearly the same energy, can halve or double a heavy mass.", "Values are capped at 50 mₑ. A heavier mass is only rough, and the interpolation's noise can make it far too light.", "The calculated cell is nearly 4 copies of a smaller one. That folds the bands, so the next band can be the same one, brought from another wavevector.", "In reality an actinide's 5f bands are much changed by spin–orbit coupling and by correlation, which are left out, so the figures for any edge that is made of them are only a rough guide.", "The remaining notes are on the crystal's structure and ground state.", "A partly filled 5f shell has several states in r²SCAN, and a calculation can end in one that is up to 0.1 eV per atom above the lowest, with another gap and another ranking of the magnetic orders.", "r²SCAN puts the filled 5f levels of plutonium too high and the empty ones too low, so the real gap may be much wider than r²SCAN's.", "With spin–orbit coupling a gap in r²SCAN+rVV10 is usually too narrow, so it needn't be nearer the real one than the gap without.", "r²SCAN+rVV10 can choose the wrong magnetic order, or give one to a crystal that really has none."], "caution": "Some of these results are doubtful; see the notes after them.", "structure": {"cell": {"a": 8.268, "c": 21.718}, "sites": [["K", "3a", 0, 0, 0], ["K", "9e", 0.5, 0, 0], ["Bi", "3b", 0, 0, 0.5], ["Pu", "9d", 0.5, 0, 0.5], ["S", "6c", 0, 0, 0.2354], ["S", "18h", 0.1651, 0.8349, 0.0972]], "relaxed_in": "r²SCAN+rVV10", "starting_structure": "a calculated one from the Alexandria database"}, "values": {"electron_mass_mₑ": 14, "electron_masses_by_direction_mₑ": {"in the ab plane": 10, "along c": "over 50"}, "electron_density_of_states_mass_mₑ": 15, "effective_density_of_conduction_states_at_300_K_per_cm3": 1.5e+21, "distance_to_the_next_conduction_band_of_its_spin_eV": 0.0, "distance_to_the_conduction_bottom_of_the_other_spin_eV": 0.65, "hole_mass_mₑ": "over 50", "hole_masses_by_direction_mₑ": {"in the ab plane": "over 50", "along c": "over 50"}, "hole_density_of_states_mass_mₑ": 22, "effective_density_of_valence_states_at_300_K_per_cm3": 2.5e+21, "distance_to_the_next_valence_band_of_its_spin_eV": 0.0, "distance_to_the_valence_top_of_the_other_spin_eV": 1.42}, "ground_state": {"method": "r²SCAN+rVV10", "program": "dft", "energy_above_hull_meV_per_atom": 0, "magnetic_order": "ferromagnetic", "kind_of_order_is_decided_in_this_method": false}, "notes_on_the_results": {"notes": ["Electrons: 9.98 mₑ in the ab plane and 53 along c, with a harmonic mean of 13.7. Their density-of-states mass, that of one band with both spins which would hold as many carriers as all their valleys do, is 15.0 mₑ. At the edge's own wavevector, the next band of its spin lies 0.06 eV higher. Among the states within 0.1 eV of the edge, that vertical distance falls to zero. The other spin's edge lies about 0.65 eV higher.", "Holes: 86 mₑ in the ab plane and 4500 along c, with a harmonic mean of 130. Their density-of-states mass, that of one band with both spins which would hold as many carriers as all their valleys do, is 21.7 mₑ. At the edge's own wavevector, the next band of its spin lies 0.06 eV lower. Among the states within 0.1 eV of the edge, that vertical distance falls to zero. The other spin's edge lies about 1.42 eV lower.", "The gap of these bands, 0.89 eV, is well under HSE06's, 2.57, so their edges may be other states than the real ones, or have other shapes.", "A check of the slopes at some points suggests that the interpolation makes the electrons about 10% too heavy.", "The remaining notes are on the crystal's structure and ground state.", "The ground state's moments on plutonium are the spins alone, without the orbital moments that spin–orbit coupling brings. The real moments on plutonium, and their order, may be quite different, or they may vanish.", "The magnetic order is undecided, since the lowest states are too close to rank with confidence."], "on_the_method": {"known_error": "We have no test on magnets or on bands as narrow as its electrons' and holes', whose masses depend strongly on the functional, and whose real carriers often hop as small polarons."}}, "run_times": {"this_property": ["r²SCAN+rVV10 single point with band energies, 6 runs (16 atoms, 98 k-points, spin-polarised): from 39 s (bands at 19 k-points) to 3.1 min (bands at 320 k-points) on 16 vCPUs, summing to 8.9 min.", "BoltzTraP2, band interpolation and Boltzmann transport (16 atoms, 16 bands, 221 irreducible k-points): 4 s on 4 vCPUs (AMD EPYC).", "Together these used 2.4 vCPU-hours."]}}